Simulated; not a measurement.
{"title": "The residual resistivity of TaSi2 (C40) with Si on sites of Ta, 5.8 for each 100 of all its sites, which is 17% of its Ta sites", "composition, at.%": {"Ta": 27.5, "Si": 72.5}, "the perfect crystal": "TaSi2 (C40), P6_222 (180)", "series": ["The residual resistivity of TaSi2 (C40) with Si on sites of Ta", "The residual resistivity of TaSi2 (C40) with defects, about 6 for each 100 of all the crystal's sites", "The residual resistivity of silicides with Si on sites of the other element, about 6 for each 100 of all the crystal's sites"], "method": "The Kubo–Greenwood formula, summed by our own script on the levels and velocities of plane-wave PAW DFT in VASP 6.6.1, in r²SCAN, PBEsol and LDA, all on structures that PBEsol relaxed at 400 eV on 2×2×2 k-points. Each method has one self-consistent run on each cell, on 8 other inequivalent k-points, at 400 eV, with a Gaussian smearing of 0.1 eV and the PBE PAW datasets Si and Ta. The runs have no spin, and no moments were tried. A periodic cell conducts perfectly by itself, so each one's conductivity, as a mean over directions, was summed with an added scattering rate η of 0.1 to 0.5 eV (a Lorentzian's half width), and fitted to 1/(ρ + aη) + cη. The result is the cells' mean ρ, and the extrapolation is our own. The atoms are at rest, so it leaves out phonons, as well as grain boundaries, surfaces, spin–orbit coupling and localisation beyond the cell.", "structures found by": "Three supercells of different shapes each had 63 Ta and 126 Si sites. In each, 11 random Ta atoms were replaced by Si. Each cell was shaken and relaxed on the learned potential PET-MAD, and PBEsol then relaxed its atoms and its cell. The disorder is frozen in, and wasn't annealed. We didn't calculate whether the crystal would hold so much, or would hold it in this form, so a real film may instead have other defects, clusters or a second phase.", "our tests": "We compared about 680 of our results with about 3 defects for each 100 sites, in PBEsol, with the dilute limit by another method and program, which they needn't match exactly. In hosts with ample carriers, about 530 defects with no spin gave a median of 0.99 times that limit, with four fifths between 0.78 and 1.22 times, and all between 0.3 and 2.5. Another 70 weak scatterers, whose limit is under 5 µΩ·cm, gave 0.8 to 2.3 times, and 34 that were run with spin 0.2 to 1.9. In semimetals and other hosts with few carriers, 46 gave 0.1 to 3.3 times. That leaves out the cases that we call unresolved and ten whose guests lay in another place, and no larger amount was compared. The functionals share these errors, so their spread is no bound on them.", "lab check": "This method narrowly passed its lab check on crystals. r²SCAN (or PBEsol, for three with moments) was off by a factor of 1.32 on average, where our limit for passing is 1.35, against the measured residual resistivities of 21 crystals with 2 to 26% of vacancies or solutes. It gave 0.6 to 1.3 times the measured value, but 3.5 times for one nitride whose perfect crystal is unstable. It put in the right order all ten pairs that differ only in amount, and whose measured values differ by over 20%. None had interstitials or exchanged atoms, and none was of NiAl, TiN, Ru, Mo, Rh or Ir.", "doubts": ["Some of these results are doubtful; see the notes after them."], "results": {"r²SCAN": {"the residual resistivity, in µΩ·cm": 170, "the same from each cell alone, µΩ·cm": [176, 187, 146], "the same from η of 0.2 to 0.6 eV, µΩ·cm": 172, "the same for the perfect crystal, which should give zero, µΩ·cm": 5.6, "states at the Fermi level, per eV and atom": 0.29, "the perfect crystal's states there": 0.34}, "PBEsol": {"the residual resistivity, in µΩ·cm": 162, "the same from each cell alone, µΩ·cm": [167, 179, 141], "the same from η of 0.2 to 0.6 eV, µΩ·cm": 165, "the same for the perfect crystal, which should give zero, µΩ·cm": 6.5, "states at the Fermi level, per eV and atom": 0.31, "the perfect crystal's states there": 0.38}, "LDA": {"the residual resistivity, in µΩ·cm": 163, "the same from each cell alone, µΩ·cm": [167, 179, 142], "the same from η of 0.2 to 0.6 eV, µΩ·cm": 165, "the same for the perfect crystal, which should give zero, µΩ·cm": 6.4, "states at the Fermi level, per eV and atom": 0.31, "the perfect crystal's states there": 0.37}}, "the methods' range, as % of their mean": 5, "the resistivity over the number of defects for each 100 of all the sites, µΩ·cm": {"r²SCAN": 29, "PBEsol": 28, "LDA": 28}, "each element's rough share of the states at the Fermi level within the atoms' spheres, in r²SCAN, %": {"Ta": 71, "Si": 29}, "the relaxed cells, in PBEsol": {"density, g/cm³": 8.09, "the perfect crystal's density, g/cm³": 9.16, "swelling over the perfect crystal with as many sites, % by volume (unsure by 0.5 points or more)": 0.6, "the largest principal strain of any cell against the perfect crystal, at equal volumes, % (unsure by up to 2 points)": 0.7, "rms move of the atoms from their sites, Å": 0.2, "shortest and typical distance from an atom of the first element to the nearest of the second, Å": {"Ta–Ta": [3.13, 3.2], "Ta–Si": [2.55, 2.59], "Si–Si": [2.28, 2.53]}}, "the first cell": {"vectors, Å": [[-11.954, 4.092, -0.065], [2.332, 4.129, -13.164], [-7.243, -12.379, -6.624]], "atoms, Å": [["Si", -9.79, -4.7, -16.57], ["Si", -9.54, -1.38, -16.53], ["Si", -13.36, -0.59, -14.34], ["Si", -13.14, -4.75, -5.6], ["Si", -11.96, -3.09, -16.52], ["Si", -8.64, -3.34, -14.45], ["Si", -13.16, -7.61, -5.58], ["Si", -7.25, -5.49, -10.04], ["Si", -10.94, -4.78, -7.82], ["Si", -8.42, -4.73, -12.23], ["Si", -9.68, -6.95, -9.98], ["Si", -6.2, -7.42, -7.62], ["Si", -8.42, -7.49, -12.15], ["Si", -5.46, -1.72, -15.42], ["Si", -4.92, -4.74, -16.54], ["Si", -7.06, -6.67, -4.3], ["Si", -8.52, -0.51, -14.35], ["Si", -8.55, -4.76, -5.5], ["Si", -7.44, -2.79, -16.5], ["Si", -3.84, -3.33, -14.25], ["Si", -8.66, -7.61, -5.69], ["Si", -9.63, -1.33, -9.98], ["Si", -13.28, -0.64, -7.76], ["Si", -10.76, -0.6, -12.16], ["Si", -12.06, -2.84, -9.98], ["Si", -8.54, -3.39, -7.7], ["Si", -10.89, -3.41, -12.16], ["Si", -9.03, 2.13, -14.42], ["Si", -7.01, 0.23, -16.25], ["Si", -9.63, -1.47, -3.24], ["Si", -11.06, 3.54, -14.34], ["Si", -10.66, -0.71, -5.59], ["Si", -12.18, -3.02, -3.42], ["Si", -5.93, 0.6, -14.14], ["Si", -10.77, -3.52, -5.65], ["Si", -5.5, -5.88, -11.94], ["Si", -14.43, -1.35, -9.92], ["Si", -6.21, -4.81, -7.71], ["Si", -3.43, -4.62, -12.08], ["Si", -4.93, -6.93, -9.79], ["Si", -13.21, -3.47, -7.78], ["Si", -15.63, -3.48, -12.18], ["Si", -5.28, -5.88, -5.5], ["Si", -12.02, -0.67, -16.52], ["Si", -14.35, -1.46, -3.35], ["Si", -3.66, -0.61, -14.19], ["Si", -3.29, -4.62, -5.47], ["Si", -2.26, -2.91, -16.44], ["Si", -11.09, 0.67, -14.41], ["Si", -15.35, -3.49, -5.44], ["Si", -4.9, -1.34, -9.81], ["Si", -8.57, -0.73, -7.71], ["Si", -5.99, -0.75, -12.07], ["Si", -7.25, -2.82, -9.91], ["Si", -3.66, -3.43, -7.68], ["Si", -6.04, -3.22, -12.25], ["Si", -8.04, -1.75, -5.37], ["Si", -4.8, -1.38, -3.26], ["Si", -6.13, 3.37, -14.21], ["Si", -5.82, -0.48, -5.42], ["Si", -7.12, -2.84, -3.25], ["Si", -1.28, 0.71, -14.25], ["Si", -6.12, -3.53, -5.44], ["Si", -7.26, 2.77, -9.88], ["Si", -10.88, 3.45, -7.73], ["Si", -8.36, 3.38, -12.14], ["Si", -9.63, 1.29, -9.94], ["Si", -6.11, 0.75, -7.62], ["Si", -8.39, 0.76, -12.12], ["Si", -7.16, 2.64, -3.39], ["Si", -10.81, 3.34, -1.14], ["Si", -8.33, 3.43, -5.54], ["Si", -9.59, 1.26, -3.31], ["Si", -5.97, 0.62, -1.07], ["Si", -8.36, 0.78, -5.47], ["Si", -12.0, 2.77, -9.94], ["Si", -3.73, -0.64, -7.66], ["Si", -1.2, -0.62, -12.03], ["Si", -2.45, -2.81, -9.84], ["Si", -10.79, 0.66, -7.75], ["Si", -13.23, 0.7, -12.11], ["Si", -11.97, 2.76, -3.35], ["Si", -3.65, -0.66, -1.07], ["Si", -1.16, -0.64, -5.48], ["Si", -2.41, -2.85, -3.28], ["Si", -8.39, 4.76, -14.3], ["Si", -13.11, 0.69, -5.54], ["Si", -2.46, 2.72, -9.85], ["Si", -6.14, 3.41, -7.67], ["Si", -3.58, 3.45, -12.04], ["Si", -4.86, 1.27, -9.82], ["Si", -1.19, 0.67, -7.67], ["Si", -3.69, 0.67, -12.01], ["Si", -5.46, 2.36, -5.51], ["Si", -9.66, -9.59, -9.93], ["Si", -13.29, -8.96, -7.77], ["Si", -10.59, -8.77, -12.13], ["Si", -4.86, 1.28, -3.3], ["Si", -1.18, 0.67, -1.07], ["Si", -3.54, 0.65, -5.48], ["Si", -12.17, -5.6, -16.54], ["Si", -15.74, -4.78, -14.35], ["Si", -13.21, -4.83, -18.72], ["Si", -7.24, 5.38, -9.89], ["Si", -10.86, -7.58, -14.32], ["Si", -6.07, 4.76, -12.06], ["Si", -12.07, -5.45, -9.98], ["Si", -15.66, -4.75, -7.68], ["Si", -13.19, -4.77, -12.15], ["Si", -14.45, -6.97, -9.96], ["Si", -10.83, -7.62, -7.83], ["Si", -13.32, -7.52, -12.13], ["Si", -9.62, 6.84, -9.92], ["Si", -8.57, -8.89, -14.31], ["Si", 1.19, 3.46, -12.05], ["Si", -0.06, 1.31, -9.85], ["Si", -8.4, 4.77, -7.72], ["Si", -10.86, 4.78, -12.11], ["Si", -17.93, -6.54, -8.13], ["Si", -16.85, -5.4, -9.97], ["Si", -8.56, -8.92, -7.77], ["Si", -6.06, -8.85, -12.11], ["Si", -7.31, -11.05, -9.97], ["Si", -15.48, -7.68, -7.73], ["Si", -10.8, 4.76, -5.54], ["Si", -14.47, -1.33, -16.55], ["Si", -6.19, -4.91, -14.1], ["Si", -6.04, -9.3, -6.07], ["Si", -4.92, -7.16, -16.47], ["Si", -13.27, -3.45, -14.32], ["Si", -15.68, -3.48, -18.74], ["Si", -7.33, -5.31, -16.53], ["Si", -10.94, -4.72, -14.34], ["Si", -8.52, -4.76, -18.73], ["Si", -9.7, -7.16, -16.52], ["Si", -6.16, -7.47, -14.26], ["Si", -1.28, 4.78, -12.08], ["Ta", -15.55, -6.22, -5.5], ["Ta", -10.94, -1.97, -14.34], ["Ta", -10.86, -6.15, -12.16], ["Ta", -8.55, -6.14, -7.84], ["Ta", -7.29, -8.24, -9.92], ["Ta", -10.9, -6.19, -5.68], ["Ta", -13.23, -2.04, -12.14], ["Ta", -10.89, -2.06, -7.85], ["Ta", -9.65, -4.15, -9.99], ["Ta", -13.11, -2.04, -5.6], ["Ta", -3.69, -6.14, -7.61], ["Ta", -14.47, -4.14, -9.95], ["Ta", -1.34, -1.99, -14.21], ["Ta", -8.43, -2.01, -12.17], ["Ta", -6.15, -2.03, -7.57], ["Ta", -4.87, -4.13, -9.91], ["Ta", -3.66, 2.05, -14.22], ["Ta", -4.77, -4.17, -3.31], ["Ta", -10.78, 2.09, -12.16], ["Ta", -8.47, 2.03, -7.73], ["Ta", -7.25, -0.02, -9.87], ["Ta", -10.77, 2.03, -5.52], ["Ta", -8.4, 2.01, -1.12], ["Ta", -7.22, -0.09, -3.24], ["Ta", -3.62, -2.02, -11.96], ["Ta", -1.26, -2.03, -7.68], ["Ta", -12.02, -0.02, -9.94], ["Ta", -3.61, -2.03, -5.47], ["Ta", 1.12, 2.09, -14.25], ["Ta", -11.95, -0.1, -3.33], ["Ta", -6.01, 2.04, -12.0], ["Ta", -3.67, 2.08, -7.64], ["Ta", -2.46, -0.03, -9.83], ["Ta", -10.87, -10.34, -7.75], ["Ta", -2.41, -0.02, -3.26], ["Ta", -8.41, 6.14, -12.1], ["Ta", -13.3, -6.2, -14.32], ["Ta", -4.86, 4.06, -9.86], ["Ta", -15.66, -6.18, -12.15], ["Ta", -13.27, -6.2, -7.79], ["Ta", -12.07, -8.33, -10.01], ["Ta", -1.25, 2.07, -12.04], ["Ta", 1.12, 2.09, -7.66], ["Ta", -9.62, 4.1, -9.93], ["Ta", -1.2, 2.09, -5.51], ["Ta", -9.57, 4.09, -3.31], ["Ta", -6.13, -6.19, -18.64], ["Ta", -3.77, -6.09, -14.29], ["Ta", -14.45, -4.19, -16.52], ["Ta", -10.87, -6.22, -18.68], ["Ta", -8.55, -6.14, -14.41], ["Ta", -7.3, -8.3, -16.49]]}, "notes_on_the_results": {"doubts": ["In the relaxation up to 8 of a cell's atoms on sites moved by over 0.6 Å, so many of its defects may have changed their form, and the name says only how they began."]}, "run_times": ["relaxations with the learned potential PET-MAD, and not DFT, 4 runs (189 atoms): 24 to 113 s each on 4 vCPUs (AMD EPYC).", "PBEsol relaxation, in VASP, 8 runs (189 atoms): 572 to 2,834 s each on 32 vCPUs (AMD EPYC).", "r²SCAN single point with optical matrix elements, in VASP, 6 runs (189 atoms): 1,012 to 1,514 s each on 32 vCPUs (AMD EPYC, Intel Xeon).", "PBEsol single point with optical matrix elements, in VASP, 6 runs (189 atoms): 570 to 1,079 s each on 32 vCPUs (AMD EPYC, Intel Xeon).", "LDA single point with optical matrix elements, in VASP, 6 runs (189 atoms): 463 to 1,796 s each on 32 vCPUs (AMD EPYC, Intel Xeon)."]}